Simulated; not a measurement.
{"formula": "NiVF6", "space_group": "P-1", "property": "orbital make-up of the electronic states", "method": {"name": "r²SCAN+U (U = 2.4 eV on Ni and 1 eV on V), with Löwdin's projections of the states", "program": "our DFT code", "known_error": "In our tests on eleven compounds of Cr to Ni, VASP's U, which acts on other orbitals than our DFT code's, gave the d states 1 to 9 points more of the valence edge, in one made the lowest empty state another band's, and moved the d states' centre up by up to 0.4 eV and the anion's p down by up to 0.6 in the five where those were compared, while another choice of orbitals often changes a share by 10 to 60% of itself."}, "notes": ["Our DFT code projects the states on free atoms' orbitals, made orthogonal by Löwdin's method, and our own script averages over energy, so counts and shares are approximate.", "A shell's centre is the mean energy of the middle 80% of its filled states, over all its element's atoms, and its marks are the means around their 10% and 90% points. Its count includes its share of the bonds, so a formally empty shell has one too.", "What a shell has below the lowest energy that is counted, as in the 2s bands of N, O and F, is left out, so its count can be short.", "Energies are from the valence-band top, and states are counted down to −12 eV. A shell may have gaps between its marks, so its centre is a mean and needn't be a level. Weight in a distant band can pull a mark far out, and the centre too.", "The U lowers the filled states of the shell that it acts on and raises the empty ones, so these figures depend on its size.", "The shares of the highest filled and the lowest empty state are means over any states that are degenerate with them. Those within 0.3 eV can differ, since a flatter band nearby can outweigh that state.", "The rest of the states lies in shells that aren't named, such as most elements' outer s, or in no orbital, as between the atoms. Most metals' empty p shells aren't projected on, so their neighbours' counts and shares take in part of that weight.", "The remaining notes are on the crystal's structure and ground state.", "The crystal's structure is within 0.1 Å of space group R-3.", "In our tests on five chlorides and bromides, the gap in r²SCAN with a U was up to 1.5 eV too narrow. We have tested no fluoride, whose gap may be several eV too narrow.", "r²SCAN+U can choose the wrong magnetic order, or give one to a crystal that really has none.", "With a U, an order of the d orbitals can distort a crystal far more than it really does."], "caution": "The crystal's structure or ground state is in some doubt; see the notes after the results.", "values": {"filled_shells": {"Ni 3d": {"electrons_per_atom": 8.1, "centre_eV": -2.78, "lower_mark_eV": -5.9, "upper_mark_eV": -1.5}, "V 3d": {"electrons_per_atom": 2.7, "centre_eV": -4.04, "lower_mark_eV": -6.5, "upper_mark_eV": -0.1}, "F 2p": {"electrons_per_atom": 5.6, "centre_eV": -4.24, "lower_mark_eV": -6.2, "upper_mark_eV": -2.6}}, "shares_within_0.3_eV_of_the_valence_band_top_percent": {"V 3d": 68, "F 2p": 28, "Ni 3d": 2, "the rest": 2}, "shares_within_0.3_eV_of_the_conduction_band_bottom_percent": {"V 3d": 78, "F 2p": 19, "Ni 3d": 1, "the rest": 2}, "shares_of_the_highest_filled_state_percent": {"V 3d": 66, "F 2p": 30, "Ni 3d": 2, "the rest": 2}, "shares_of_the_lowest_empty_state_percent": {"V 3d": 80, "F 2p": 17, "the rest": 3}}, "structure": {"cell": {"a": 4.961, "b": 4.977, "c": 5.298, "alpha": 89.74, "beta": 62.12, "gamma": 60.35}, "sites": [["Ni", "1a", 0, 0, 0], ["V", "1g", 0, 0.5, 0.5], ["F", "2i", 0.1201, 0.141, 0.2649], ["F", "2i", 0.1266, 0.2608, 0.7432], ["F", "2i", 0.4791, 0.3783, 0.2542]], "relaxed_in": "r²SCAN+U (U = 2.4 eV on Ni and 1 eV on V)", "starting_structure": "a calculated one, made by putting other elements into a structure from the Materials Project or the Crystallography Open Database and relaxing it with the learned potential PET-OMat"}, "ground_state": {"method": "r²SCAN+U", "program": "our DFT code", "energy_above_hull_meV_per_atom": 0, "magnetic_order": "antiferromagnetic"}, "notes_on_the_results": {"notes": ["The remaining notes are on the crystal's structure and ground state.", "The crystal's relaxation began in space group R-3 with 8 atoms in the primitive cell, and didn't keep that symmetry.", "The electrons with a U may settle in several states, and this is the lowest that a search found in this cell."]}, "run_times": {"this_property": ["Our DFT code, r²SCAN+U single point with density of states (16 atoms, 100 k-points, 968-point k-mesh for the density of states, spin-polarised): 74 s on 16 vCPUs (AMD EPYC)."]}}